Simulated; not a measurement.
{"formula": "Cs3(B12H12)Cl", "space_group": "R-3m", "property": "electronic permittivity and Born charges", "method": {"name": "HSE06 perturbation theory, with the ions held, on the structure from r²SCAN", "program": "dft", "known_error": "In our tests of HSE06 on 19 crystals without moments, the electronic permittivity was typically 2% from the measured one, and at worst 35% too low."}, "notes": ["The indices and the reflectance, at normal incidence, hold well below the gap and above the vibrations, and the polarisability is by Clausius and Mossotti's relation. A single permittivity is a mean over directions, and the single index and the reflectance follow from the mean electronic permittivity. The principal indices are listed lowest first, and the birefringence is their spread.", "Tensors have x along a and y in the plane of a and b, and a Born tensor is that of the atom at its site's listed position, with a row for each direction of the field. An element's sites are numbered in the structure's order.", "The structure's stability wasn't tested in HSE06.", "The remaining notes are on the crystal's structure and ground state.", "The gap in r²SCAN is typically 20 to 30% too narrow, by our tests."], "caution": "Some of these results are doubtful; see the notes after them.", "structure": {"cell": {"a": 10.387, "c": 11.784}, "sites": [["Cs", "9d", 0.5, 0, 0.5], ["B", "18h", 0.0569, 0.9431, 0.3862], ["B", "18h", 0.0922, 0.9078, 0.5271], ["H", "18h", 0.0976, 0.9024, 0.306], ["H", "18h", 0.1575, 0.8425, 0.5473], ["Cl", "3a", 0, 0, 0]], "relaxed_in": "r²SCAN", "starting_structure": "a calculated one from the Materials Project"}, "values": {"electronic_permittivity": 2.79, "refractive_index": 1.67, "principal_refractive_indices": [1.67, 1.673, 1.673], "birefringence": 0.003, "reflectance_below_the_gap": 0.063, "electronic_polarisability_Å3_per_formula_unit": 32.8, "electronic_permittivity_tensor": [[2.8, 0, 0], [0, 2.8, 0], [0, 0, 2.79]], "born_charges_e": [{"site": "Cs", "mean": 1.38, "tensor": [[1.37, 0, 0], [0, 1.4, 0.17], [0, 0.18, 1.37]]}, {"site": "B1", "mean": 0.04, "tensor": [[0.02, -0.1, -0.18], [-0.1, -0.09, 0.11], [-0.21, 0.12, 0.2]]}, {"site": "B2", "mean": 0.05, "tensor": [[0.25, -0.21, 0.09], [-0.21, 0, -0.05], [0.05, -0.03, -0.11]]}, {"site": "H1", "mean": -0.27, "tensor": [[-0.21, 0.04, 0.18], [0.04, -0.16, -0.11], [0.18, -0.11, -0.43]]}, {"site": "H2", "mean": -0.29, "tensor": [[-0.48, 0.2, -0.08], [0.2, -0.25, 0.05], [-0.07, 0.04, -0.14]]}, {"site": "Cl", "mean": -1.36, "tensor": [[-1.39, 0, 0], [0, -1.39, 0], [0, 0, -1.29]]}]}, "ground_state": {"method": "r²SCAN", "program": "dft", "energy_above_hull_meV_per_atom": 0, "magnetic_order": "none"}, "notes_on_the_results": {"notes": ["Those differ slightly, which adds to the error of any difference between the runs, and can by itself fail a check.", "The field's k-mesh was a little too coarse. So HSE06's response is corrected by two thirds of the change that r²SCAN shows from that mesh to a converged one, since HSE06's electronic permittivity changed by about that share in our tests. Uncorrected, the mean electronic permittivity is 2.78."]}, "run_times": {"this_property": ["HSE06 single point (28 atoms, 2×2×2 k-mesh): 7 s on 16 vCPUs (AMD EPYC).", "HSE06 DFPT permittivity and Born charges with their ground state (28 atoms, 2×2×2 k-mesh): 2.9 min on 16 vCPUs (AMD EPYC).", "r²SCAN DFPT permittivity and Born charges with their ground state (28 atoms, 2×2×2 k-mesh): 18 s on 16 vCPUs (AMD EPYC).", "r²SCAN DFPT permittivity and Born charges with their ground state (28 atoms, 32 k-points, further k-points of its own for the field's response): 14 s on 16 vCPUs (AMD EPYC).", "Together these used 57 vCPU-minutes."]}}